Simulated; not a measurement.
{"formula": "Li2AgCuF6", "space_group": "P2_1/c", "property": "magnetic ground state among collinear orders", "method": {"name": "r²SCAN+U (U = 3 eV on Cu)", "program": "dft", "known_error": "It can choose the wrong order, or give one to a crystal that really has none, and on three antiferromagnets of divalent Cu in our tests, r²SCAN with a U made the strongest coupling 1.3 to 1.9 times the measured one. Its competing phases and elements may have used any of our builds. Put on one zero, their energies agreed within 0.13 meV per atom in nine of ten, but about one magnetic run in fifty ended in another state."}, "notes": ["The moments are spins alone, and a site's is that within a sphere whose radius is about 0.4 of its atom's shortest bond.", "A label such as F1 counts that element's sites, in the structure's order.", "Where Cu is beyond divalent, the gap and the moments can be false: r²SCAN with a U gave both to LaCuO₃, whose films are paramagnetic metals (Wang et al., arXiv:2504.07369, 2025)."], "caution": "Some of these results are doubtful; see the notes after them.", "values": {"magnetic_order": "antiferromagnetic", "kind_of_order_is_decided_in_this_method": true, "net_moment_μB_per_formula_unit": 0.0, "site_moments_μB": {"Ag": [0.55, -0.55], "Cu": [0.79, -0.79], "F1": [0.1, -0.1], "F2": [0.04, -0.04], "F3": [0.05, -0.05]}, "list_of_orders": [{"order": "the ground state's order (spins opposed in half of the Ag–Cu pairs at 3.75 Å and half at 3.97 Å)", "energy_meV_per_magnetic_atom": -26}, {"order": "Ag opposed to Cu (spins opposed in all of the Ag–Cu pairs at 3.75 Å and all at 3.97 Å)", "energy_meV_per_magnetic_atom": -21}, {"order": "spins opposed in all of the Ag–Cu pairs at 3.75 Å and half at 3.97 Å", "energy_meV_per_magnetic_atom": -20}, {"order": "spins opposed in all of the Ag–Cu pairs at 3.75 Å and none at 3.97 Å", "energy_meV_per_magnetic_atom": -20}, {"order": "parallel spins", "energy_meV_per_magnetic_atom": 0}]}, "structure": {"cell": {"a": 5.182, "b": 5.412, "c": 9.228, "beta": 120.54}, "sites": [["Li", "4e", 0.2315, 0.0319, 0.7155], ["Ag", "2a", 0, 0, 0], ["Cu", "2d", 0.5, 0, 0.5], ["F", "4e", 0.1894, 0.6691, 0.372], ["F", "4e", 0.1445, 0.1546, 0.4692], ["F", "4e", 0.4587, 0.1509, 0.3018]], "relaxed_in": "r²SCAN+U (U = 3 eV on Cu)", "starting_structure": "a calculated one from the Alexandria database"}, "ground_state": {"method": "r²SCAN+U", "program": "dft", "energy_above_hull_meV_per_atom": 34}, "notes_on_the_results": {"notes": ["By their coarse meshes of k-points, the list's energies can be several meV off.", "Spins are opposed in half of the Ag–Cu pairs at 3.75 Å and in half at 3.98 Å.", "This is the lowest state found from 22 collinear starts. The list's distances and energies, per Ag or Cu atom, are from rougher runs with fewer k-points, on the structure relaxed from parallel spins. With the two compared states relaxed and with the full k-points, this state lies 28 meV per Ag or Cu atom below parallel spins. The list leaves out further states, from −11.6 up.", "The electrons with a U may settle in several states, and this is the lowest that a search found in this cell.", "The crystal has moments on Ag, which has no U, and in our tests on such compounds the gap in r²SCAN+U was typically a third of HSE06's."]}}